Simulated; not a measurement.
{"formula": "Sc5ZrPt4", "space_group": "P4/mmm", "property": "plasma frequency and Fermi velocity", "method": {"name": "r²SCAN", "program": "The DFT code and BoltzTraP2 26.3.1", "known_error": "In our tests on 28 metals, its plasma frequencies missed the measured ones by 13% in the median and were mostly too high, most of all in the magnets Fe and FeSn, at 1.7 and 2.6 times the measured."}, "notes": ["BoltzTraP2 interpolated the bands from 1848 irreducible k-points. The sums over the Fermi surface are at 300 K, without spin–orbit coupling. The plasma frequency is Drude's, unscreened. All electrons are taken to have one mean free path λ, which isn't calculated. Correlations that make electrons heavier are left out."], "values": {"plasma_frequency_eV": 5.19, "rms_fermi_velocity_1e5_m_per_s": 5.6, "resistivity_times_mean_free_path_1e-16_ohm_m2": 11.2, "lowest_plasma_frequency_eV": 3.0, "highest_plasma_frequency_eV": 5.99, "resistivity_times_mean_free_path_along_best_axis_1e-16_ohm_m2": 8.79, "resistivity_times_mean_free_path_along_worst_axis_1e-16_ohm_m2": 24.6}, "structure": {"cell": {"a": 3.288, "c": 17.484}, "sites": [["Sc", "1a", 0, 0, 0], ["Sc", "2g", 0, 0, 0.1881], ["Sc", "2g", 0, 0, 0.3732], ["Zr", "1d", 0.5, 0.5, 0.5], ["Pt", "2h", 0.5, 0.5, 0.0946], ["Pt", "2h", 0.5, 0.5, 0.2812]], "relaxed_in": "r²SCAN", "starting_structure": "a calculated one from the Alexandria database"}, "ground_state": {"method": "r²SCAN", "program": "dft", "energy_above_hull_meV_per_atom": 94, "magnetic_order": "none"}, "notes_on_the_results": {"notes": ["The plasma frequency is 5.99 eV in the ab plane and 3.00 along c, with a root mean square of 5.19. On their own k-mesh, these sums have 0.62 states per eV and atom at the Fermi level.", "The resistivity times λ is 8.79 × 10⁻¹⁶ Ω m² in the ab plane and 24.6 along c, with a harmonic mean of 11.2."]}, "run_times": {"this_property": ["r²SCAN single point with band energies (10 atoms, 288 k-points, bands at 56 k-points): 31 s on 4 vCPUs (Intel Xeon).", "r²SCAN single point with band energies, 9 runs (10 atoms, 288 k-points): from 8 s (bands at 128 k-points) to 33 s (bands at 320 k-points) on 16 vCPUs, summing to 3.3 min.", "BoltzTraP2, band interpolation and Boltzmann transport, 5 runs (10 atoms, 10 bands): from 7 s (56 irreducible k-points) to 28 s (1,848 irreducible k-points) on 4 vCPUs (AMD EPYC), summing to 59 s.", "Together these used 59 vCPU-minutes."]}}